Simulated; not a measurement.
{"formula": "TlCrH2Cl8", "space_group": "P-1", "property": "magnetic ground state among collinear orders", "method": {"name": "r²SCAN+U+rVV10 (U = 1 eV on Cr)", "program": "dft", "known_error": "On oxides and halides with a U in our tests, it told rightly whether a magnet has a net moment or is an antiferromagnet in 158 of 184, missed measured ordered moments by 0.3 μB on average, and gave an order to 10 of 11 that really have none. Its competing phases and elements may have used any of our builds. Put on one zero, their energies agreed within 0.13 meV per atom in nine of ten, but about one magnetic run in fifty ended in another state."}, "notes": ["The moments are spins alone, and a site's is that within a sphere whose radius is about 0.4 of its atom's shortest bond.", "The values with spin–orbit coupling rest on a further run, with no atom moved and the spins started along c. All the others leave it out.", "In our tests on five chlorides and bromides, the gap in r²SCAN with a U was up to 1.5 eV too narrow."], "caution": "Some of these results are doubtful; see the notes after them.", "structure": {"cell": {"a": 5.939, "b": 6.25, "c": 7.281, "alpha": 89.74, "beta": 89.97, "gamma": 91.8}, "sites": [["Tl", "1a", 0, 0, 0], ["Cr", "1b", 0, 0, 0.5], ["H", "2i", 0.2587, 0.3184, 0.7281], ["Cl", "2i", 0.2073, 0.8201, 0.7235], ["Cl", "2i", 0.2384, 0.8595, 0.277], ["Cl", "2i", 0.2467, 0.3075, 0.529], ["Cl", "2i", 0.2688, 0.3241, 0.9626]], "relaxed_in": "r²SCAN+U+rVV10 (U = 1 eV on Cr)", "starting_structure": "a calculated one from the Alexandria database"}, "values": {"magnetic_order": "antiferromagnetic", "kind_of_order_is_decided_in_this_method": true, "net_moment_μB_per_formula_unit": 0.0, "site_moments_μB": {"Cr": [2.72, -2.72]}, "with_spin_orbit": {"sizes_of_spin_moments_μB": {"Cr": 2.72}}, "without_it_on_the_same_k_points": {"sizes_of_spin_moments_μB": {"Cr": 2.72}}, "list_of_orders": [{"order": "the ground state's order (spins opposed in all of the Cr–Cr pairs at 5.94 Å, none at 6.25 Å and all at 7.28 Å)", "energy_meV_per_magnetic_atom": -1.2}, {"order": "spins opposed in all of the Cr–Cr pairs at 5.94 Å, all at 6.25 Å and all at 7.28 Å", "energy_meV_per_magnetic_atom": -1.0}, {"order": "spins opposed in none of the Cr–Cr pairs at 5.94 Å, none at 6.25 Å and all at 7.28 Å", "energy_meV_per_magnetic_atom": -0.9}, {"order": "spins opposed in none of the Cr–Cr pairs at 5.94 Å, all at 6.25 Å and all at 7.28 Å", "energy_meV_per_magnetic_atom": -0.9}, {"order": "parallel spins", "energy_meV_per_magnetic_atom": 0}]}, "ground_state": {"method": "r²SCAN+U+rVV10", "program": "dft", "energy_above_hull_meV_per_atom": 39}, "notes_on_the_results": {"notes": ["By their coarse meshes of k-points, the list's energies can be several meV off.", "Spins are opposed in all of the Cr–Cr pairs at 5.94 Å and in none at 6.25 Å. The spins form alternating (101) layers, 4.6 Å apart.", "This is the lowest state found from 13 collinear starts. The list's distances and energies, per Cr, are from rougher runs with fewer k-points, on the structure relaxed from parallel spins. With the full k-points, and relaxed only where that promised a gain, this state lies 1.2 meV per Cr below parallel spins. Relaxing this order promised next to no gain, so its structure is the one to which the parallel start relaxed. The list leaves out further states, from −0.5 up."]}}